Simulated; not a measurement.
{"series": "Core levels after adsorption of the β-diketones on fluorinated monoclinic HfO₂(-111), with 18.3 F per nm²", "what_changes": "the end groups", "about": "These values are gathered from the members' own records, and the series may have further members that aren't given here. A pair of members is compared in the methods that have both. The methods disagree on it if two put it in opposite orders, each by more than any stated margin, and it's otherwise too close to tell if one is within that margin. Signs are counted likewise. A percentage is null where the mean size is within the margin. Agreement between methods doesn't show that they're right.", "quantities": [{"quantity": "O 1s binding energy from the clean face's vacuum level, in eV", "methods_and_checks": ["Plane-wave PAW DFT in VASP 6.6.1, as the difference of total energies with and without a core hole, corrected on a surface for the hole's periodic images. Each functional takes the same structure, which r²SCAN+rVV10 in our DFT code relaxed, mostly from a learned potential's proposal. Each element's binding energies are tied to one measured line, so the functionals' agreement on their size shows little, and it's their changes between members that test them. The runs have a frozen core, and on our test molecules r²SCAN's 2p shifts of Al, Si, P and S were on average 6 to 7% larger than all-electron PySCF's, by up to 0.6 eV, and some metals' were off by as large a share or more. A small shift whose initial- and final-state parts nearly cancel can be off by a larger one. A member with unlike atoms of an element gives the sort that its note names. Unless the quantity names an element, that atom can be of another element from one member to the next, as the one that binds comes first. Outside metals each face has its own zero, its vacuum level, so a change of binding energy between faces includes that of their potentials, and spectra wouldn't show it as it stands. Members can differ in their site and coverage, and their own records have the known errors."], "members": [{"member": "Hacac", "note": "1s of O in Hacac, bonded to C, and to Hf of the surface; its sort is unchecked against measurements", "r²SCAN": 539.66, "HSE06": 539.7, "PBEsol": 539.6}, {"member": "Hhfac", "note": "1s of O in Hhfac, bonded to C, and to Hf of the surface; its sort is unchecked against measurements", "r²SCAN": 539.1, "HSE06": 539.11, "PBEsol": 539.03}], "agreement": {"margin": 0.1, "all methods": {"on_each_member's_sign": {"agree": 2, "disagree": 0}, "on_each_pair's_order": {"agree": 1, "disagree": 0}}, "HSE06 against r²SCAN": {"on_each_member's_sign": {"agree": 2, "disagree": 0}, "on_each_pair's_order": {"agree": 1, "disagree": 0}, "mean_difference": 0.025, "mean_absolute_difference_as_percent_of_the_mean_size": 0.0, "mean_absolute_difference_in_changes_between_members_as_percent_of_their_mean_size": 5.4}, "PBEsol against r²SCAN": {"on_each_member's_sign": {"agree": 2, "disagree": 0}, "on_each_pair's_order": {"agree": 1, "disagree": 0}, "mean_difference": -0.065, "mean_absolute_difference_as_percent_of_the_mean_size": 0.0, "mean_absolute_difference_in_changes_between_members_as_percent_of_their_mean_size": 1.8}}}, {"quantity": "shift of the named atom's line from the free molecule's, in eV", "methods_and_checks": ["Plane-wave PAW DFT in VASP 6.6.1, as the difference of total energies with and without a core hole, corrected on a surface for the hole's periodic images. Each functional takes the same structure, which r²SCAN+rVV10 in our DFT code relaxed, mostly from a learned potential's proposal. Each element's binding energies are tied to one measured line, so the functionals' agreement on their size shows little, and it's their changes between members that test them. The runs have a frozen core, and on our test molecules r²SCAN's 2p shifts of Al, Si, P and S were on average 6 to 7% larger than all-electron PySCF's, by up to 0.6 eV, and some metals' were off by as large a share or more. A small shift whose initial- and final-state parts nearly cancel can be off by a larger one. A member with unlike atoms of an element gives the sort that its note names. Unless the quantity names an element, that atom can be of another element from one member to the next, as the one that binds comes first. Outside metals each face has its own zero, its vacuum level, so a change of binding energy between faces includes that of their potentials, and spectra wouldn't show it as it stands. Members can differ in their site and coverage, and their own records have the known errors."], "members": [{"member": "Hacac", "note": "1s of O in Hacac, bonded to C, and to Hf of the surface; counted from free Hacac's O bonded to C; its sort is unchecked against measurements", "r²SCAN": 2.45, "HSE06": 2.51, "PBEsol": 2.27}, {"member": "Hhfac", "note": "1s of O in Hhfac, bonded to C, and to Hf of the surface; counted from free Hhfac's O bonded to C; its sort is unchecked against measurements", "r²SCAN": 0.19, "HSE06": 0.2, "PBEsol": 0.09}], "agreement": {"margin": 0.1, "all methods": {"on_each_member's_sign": {"agree": 1, "disagree": 0, "too_close_to_tell": 1}, "on_each_pair's_order": {"agree": 1, "disagree": 0}}, "HSE06 against r²SCAN": {"on_each_member's_sign": {"agree": 2, "disagree": 0}, "on_each_pair's_order": {"agree": 1, "disagree": 0}, "mean_difference": 0.035, "mean_absolute_difference_as_percent_of_the_mean_size": 2.7, "mean_absolute_difference_in_changes_between_members_as_percent_of_their_mean_size": 2.2}, "PBEsol against r²SCAN": {"on_each_member's_sign": {"agree": 1, "disagree": 0, "too_close_to_tell": 1}, "on_each_pair's_order": {"agree": 1, "disagree": 0}, "mean_difference": -0.14, "mean_absolute_difference_as_percent_of_the_mean_size": 10.6, "mean_absolute_difference_in_changes_between_members_as_percent_of_their_mean_size": 3.5}}}, {"quantity": "C 1s binding energy from the clean face's vacuum level, in eV", "methods_and_checks": ["Plane-wave PAW DFT in VASP 6.6.1, as the difference of total energies with and without a core hole, corrected on a surface for the hole's periodic images. Each functional takes the same structure, which r²SCAN+rVV10 in our DFT code relaxed, mostly from a learned potential's proposal. Each element's binding energies are tied to one measured line, so the functionals' agreement on their size shows little, and it's their changes between members that test them. The runs have a frozen core, and on our test molecules r²SCAN's 2p shifts of Al, Si, P and S were on average 6 to 7% larger than all-electron PySCF's, by up to 0.6 eV, and some metals' were off by as large a share or more. A small shift whose initial- and final-state parts nearly cancel can be off by a larger one. A member with unlike atoms of an element gives the sort that its note names. Unless the quantity names an element, that atom can be of another element from one member to the next, as the one that binds comes first. Outside metals each face has its own zero, its vacuum level, so a change of binding energy between faces includes that of their potentials, and spectra wouldn't show it as it stands. Members can differ in their site and coverage, and their own records have the known errors."], "members": [{"member": "Hacac", "note": "1s of C in Hacac, bonded to O and 2 C; its sort is unchecked against measurements", "r²SCAN": 294.84, "HSE06": 295.1, "PBEsol": 294.67}, {"member": "Hhfac", "note": "1s of C in Hhfac, bonded to O and 2 C; its sort is unchecked against measurements", "r²SCAN": 294.42, "HSE06": 294.64, "PBEsol": 294.27}], "agreement": {"margin": 0.1, "all methods": {"on_each_member's_sign": {"agree": 2, "disagree": 0}, "on_each_pair's_order": {"agree": 1, "disagree": 0}}, "HSE06 against r²SCAN": {"on_each_member's_sign": {"agree": 2, "disagree": 0}, "on_each_pair's_order": {"agree": 1, "disagree": 0}, "mean_difference": 0.24, "mean_absolute_difference_as_percent_of_the_mean_size": 0.1, "mean_absolute_difference_in_changes_between_members_as_percent_of_their_mean_size": 9.5}, "PBEsol against r²SCAN": {"on_each_member's_sign": {"agree": 2, "disagree": 0}, "on_each_pair's_order": {"agree": 1, "disagree": 0}, "mean_difference": -0.16, "mean_absolute_difference_as_percent_of_the_mean_size": 0.1, "mean_absolute_difference_in_changes_between_members_as_percent_of_their_mean_size": 4.8}}}, {"quantity": "shift from the substrate's own line, of a surface atom that the species has changed, in eV", "methods_and_checks": ["Plane-wave PAW DFT in VASP 6.6.1, as the difference of total energies with and without a core hole, corrected on a surface for the hole's periodic images. Each functional takes the same structure, which r²SCAN+rVV10 in our DFT code relaxed, mostly from a learned potential's proposal. Each element's binding energies are tied to one measured line, so the functionals' agreement on their size shows little, and it's their changes between members that test them. The runs have a frozen core, and on our test molecules r²SCAN's 2p shifts of Al, Si, P and S were on average 6 to 7% larger than all-electron PySCF's, by up to 0.6 eV, and some metals' were off by as large a share or more. A small shift whose initial- and final-state parts nearly cancel can be off by a larger one. A member with unlike atoms of an element gives the sort that its note names. Unless the quantity names an element, that atom can be of another element from one member to the next, as the one that binds comes first. Outside metals each face has its own zero, its vacuum level, so a change of binding energy between faces includes that of their potentials, and spectra wouldn't show it as it stands. Members can differ in their site and coverage, and their own records have the known errors."], "members": [{"member": "Hacac", "note": "4f7/2 of surface Hf bonded to 5 F and O, and to O of the species; its sort is unchecked against measurements", "r²SCAN": 1.84, "HSE06": 1.93, "PBEsol": 1.76}, {"member": "Hhfac", "note": "4f7/2 of surface Hf bonded to 3 O and 4 F, and to O of the species; its sort is unchecked against measurements", "r²SCAN": 1.1, "HSE06": 1.16, "PBEsol": 1.04}], "agreement": {"margin": 0.1, "all methods": {"on_each_member's_sign": {"agree": 2, "disagree": 0}, "on_each_pair's_order": {"agree": 1, "disagree": 0}}, "HSE06 against r²SCAN": {"on_each_member's_sign": {"agree": 2, "disagree": 0}, "on_each_pair's_order": {"agree": 1, "disagree": 0}, "mean_difference": 0.075, "mean_absolute_difference_as_percent_of_the_mean_size": 5.1, "mean_absolute_difference_in_changes_between_members_as_percent_of_their_mean_size": 4.1}, "PBEsol against r²SCAN": {"on_each_member's_sign": {"agree": 2, "disagree": 0}, "on_each_pair's_order": {"agree": 1, "disagree": 0}, "mean_difference": -0.07, "mean_absolute_difference_as_percent_of_the_mean_size": 4.8, "mean_absolute_difference_in_changes_between_members_as_percent_of_their_mean_size": 2.7}}}]}